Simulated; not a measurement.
{"formula": "RbC3O3", "space_group": "C2/m", "property": "infrared spectrum", "method": {"name": "r²SCAN, from the harmonic vibrations at Γ and the Born charges", "program": "dft", "known_error": "In our tests of r²SCAN on 200 measured infrared and Raman lines of 41 crystals, half of the frequencies were within 1.6% and nine in ten within 7%, soft ones worst, but no intensity was compared with a measurement."}, "notes": ["By symmetry, the optical modes are 10Ag + 11Bg, seen in Raman spectra alone; and 8Au + 10Bu, seen in infrared spectra alone.", "Only a few kinds of bond are examined in naming a mode's motion, so it may also stretch others.", "The lines are at their harmonic, transverse frequencies. Stability away from Γ wasn't calculated. Intensities are areas, averaged over directions and for a mole of the formula as it's written. A relative one has the largest as 100, and is null where symmetry forbids the line. Brackets give the direction of the field that is absorbed. Only the main shares of the kinetic energy are given.", "The remaining notes are on the crystal's structure and ground state.", "The gap in r²SCAN is typically 20 to 30% too narrow, by our tests."], "caution": "Some of these results are doubtful; see the notes after them.", "structure": {"cell": {"a": 12.476, "b": 8.4, "c": 3.765, "beta": 97.91}, "sites": [["Rb", "4i", 0.1621, 0, 0.5859], ["C", "4g", 0, 0.3232, 0], ["C", "8j", 0.0891, 0.4119, 0.8689], ["O", "4g", 0, 0.1754, 0], ["O", "8j", 0.1643, 0.3395, 0.7573]], "relaxed_in": "r²SCAN", "starting_structure": "a measured one from the Crystallography Open Database"}, "values": {"infrared_active_lines": 18, "strongest_line_cm-1": 1520, "its_intensity_km_per_mol": 2354, "total_intensity_km_per_mol": 4696, "highest_polar_longitudinal_frequency_cm-1": 1628, "lines": [{"frequency_cm-1": 42, "symmetry": "Ag", "relative_intensity": null, "raman_active": true, "kinetic_energy": "Rb 100%"}, {"frequency_cm-1": 55, "symmetry": "Bu (⊥ b)", "relative_intensity": 1, "raman_active": false, "kinetic_energy": "Rb 47%, O 33%, C 20%"}, {"frequency_cm-1": 55, "symmetry": "Au (∥ b)", "relative_intensity": 0, "raman_active": false, "kinetic_energy": "O 91%", "motion": "bends C₆O₆ groups"}, {"frequency_cm-1": 66, "symmetry": "Bg", "relative_intensity": null, "raman_active": true, "kinetic_energy": "O 73%, C 16%", "motion": "turns C₆O₆ groups"}, {"frequency_cm-1": 85, "symmetry": "Bg", "relative_intensity": null, "raman_active": true, "kinetic_energy": "Rb 54%, O 38%"}, {"frequency_cm-1": 87, "symmetry": "Ag", "relative_intensity": null, "raman_active": true, "kinetic_energy": "Rb 99%"}, {"frequency_cm-1": 103, "symmetry": "Bu (⊥ b)", "relative_intensity": 0, "raman_active": false, "kinetic_energy": "O 81%", "motion": "bends C₆O₆ groups"}, {"frequency_cm-1": 103, "symmetry": "Bg", "relative_intensity": null, "raman_active": true, "kinetic_energy": "O 58%, Rb 29%", "motion": "turns C₆O₆ groups"}, {"frequency_cm-1": 104, "symmetry": "Bu (⊥ b)", "relative_intensity": 3, "raman_active": false, "kinetic_energy": "Rb 44%, O 36%, C 20%"}, {"frequency_cm-1": 108, "symmetry": "Ag", "relative_intensity": null, "raman_active": true, "kinetic_energy": "O 80%, C 19%", "motion": "turns C₆O₆ groups"}, {"frequency_cm-1": 122, "symmetry": "Au (∥ b)", "relative_intensity": 3, "raman_active": false, "kinetic_energy": "Rb 49%, O 29%, C 22%"}, {"frequency_cm-1": 128, "symmetry": "Bg", "relative_intensity": null, "raman_active": true, "kinetic_energy": "O 89%", "motion": "bends C₆O₆ groups"}, {"frequency_cm-1": 227, "symmetry": "Bu (⊥ b)", "relative_intensity": 5, "raman_active": false, "kinetic_energy": "C 58%, O 42%", "motion": "bends C₆O₆ groups"}, {"frequency_cm-1": 351, "symmetry": "Bg", "relative_intensity": null, "raman_active": true, "kinetic_energy": "O 76%, C 24%", "motion": "bends C₆O₆ groups"}, {"frequency_cm-1": 365, "symmetry": "Ag", "relative_intensity": null, "raman_active": true, "kinetic_energy": "O 74%, C 26%", "motion": "bends C₆O₆ groups"}, {"frequency_cm-1": 395, "symmetry": "Bu (⊥ b)", "relative_intensity": 0, "raman_active": false, "kinetic_energy": "O 88%", "motion": "bends C₆O₆ groups"}, {"frequency_cm-1": 397, "symmetry": "Au (∥ b)", "relative_intensity": 0, "raman_active": false, "kinetic_energy": "O 87%", "motion": "bends C₆O₆ groups"}, {"frequency_cm-1": 415, "symmetry": "Bu (⊥ b)", "relative_intensity": 0, "raman_active": false, "kinetic_energy": "O 98%", "motion": "bends C₆O₆ groups"}, {"frequency_cm-1": 441, "symmetry": "Bg", "relative_intensity": null, "raman_active": true, "kinetic_energy": "O 76%, C 24%", "motion": "bends C₆O₆ groups"}, {"frequency_cm-1": 443, "symmetry": "Ag", "relative_intensity": null, "raman_active": true, "kinetic_energy": "O 79%, C 21%", "motion": "bends C₆O₆ groups"}, {"frequency_cm-1": 462, "symmetry": "Bg", "relative_intensity": null, "raman_active": true, "kinetic_energy": "C 81%, O 19%", "motion": "bends C₆O₆ groups"}, {"frequency_cm-1": 463, "symmetry": "Ag", "relative_intensity": null, "raman_active": true, "kinetic_energy": "C 80%, O 20%", "motion": "bends C₆O₆ groups"}, {"frequency_cm-1": 549, "symmetry": "Ag", "relative_intensity": null, "raman_active": true, "kinetic_energy": "O 64%, C 36%", "motion": "stretches C–C symmetrically"}, {"frequency_cm-1": 681, "symmetry": "Au (∥ b)", "relative_intensity": 0, "raman_active": false, "kinetic_energy": "O 69%, C 31%", "motion": "bends C₆O₆ groups"}, {"frequency_cm-1": 735, "symmetry": "Au (∥ b)", "relative_intensity": 0, "raman_active": false, "kinetic_energy": "C 91%", "motion": "bends C₆O₆ groups"}, {"frequency_cm-1": 743, "symmetry": "Bu (⊥ b)", "relative_intensity": 0, "raman_active": false, "kinetic_energy": "C 91%", "motion": "bends C₆O₆ groups"}, {"frequency_cm-1": 831, "symmetry": "Bg", "relative_intensity": null, "raman_active": true, "kinetic_energy": "C 95%", "motion": "bends C₆O₆ groups"}, {"frequency_cm-1": 864, "symmetry": "Bg", "relative_intensity": null, "raman_active": true, "kinetic_energy": "C 81%, O 19%", "motion": "bends C₆O₆ groups"}, {"frequency_cm-1": 1067, "symmetry": "Bu (⊥ b)", "relative_intensity": 0, "raman_active": false, "kinetic_energy": "C 82%, O 18%", "motion": "stretches C–C"}, {"frequency_cm-1": 1068, "symmetry": "Au (∥ b)", "relative_intensity": 0, "raman_active": false, "kinetic_energy": "C 81%, O 19%", "motion": "stretches C–C"}, {"frequency_cm-1": 1268, "symmetry": "Ag", "relative_intensity": null, "raman_active": true, "kinetic_energy": "C 84%, O 16%", "motion": "stretches C–C"}, {"frequency_cm-1": 1270, "symmetry": "Bg", "relative_intensity": null, "raman_active": true, "kinetic_energy": "C 84%, O 16%", "motion": "stretches C–C"}, {"frequency_cm-1": 1292, "symmetry": "Bu (⊥ b)", "relative_intensity": 0, "raman_active": false, "kinetic_energy": "C 100%", "motion": "stretches C–C antisymmetrically"}, {"frequency_cm-1": 1520, "symmetry": "Bu (⊥ b)", "relative_intensity": 100, "raman_active": false, "kinetic_energy": "C 62%, O 38%", "motion": "stretches C–O"}, {"frequency_cm-1": 1527, "symmetry": "Au (∥ b)", "relative_intensity": 85, "raman_active": false, "kinetic_energy": "C 63%, O 37%", "motion": "stretches C–O"}, {"frequency_cm-1": 1588, "symmetry": "Ag", "relative_intensity": null, "raman_active": true, "kinetic_energy": "C 69%, O 31%", "motion": "stretches C–O"}, {"frequency_cm-1": 1598, "symmetry": "Bg", "relative_intensity": null, "raman_active": true, "kinetic_energy": "C 69%, O 31%", "motion": "stretches C–O"}, {"frequency_cm-1": 1628, "symmetry": "Au (∥ b)", "relative_intensity": 0, "raman_active": false, "kinetic_energy": "C 69%, O 31%", "motion": "stretches C–O"}, {"frequency_cm-1": 1677, "symmetry": "Ag", "relative_intensity": null, "raman_active": true, "kinetic_energy": "C 64%, O 36%", "motion": "stretches C–O"}]}, "ground_state": {"method": "r²SCAN", "program": "dft", "energy_above_hull_meV_per_atom": 264, "magnetic_order": "none"}, "notes_on_the_results": {"notes": ["The second strongest line, at 1527 cm⁻¹, is 85% as strong as the strongest, so a small error could make them change places.", "The Born charges, as means over directions and each element's atoms, are 1.47 for Rb, 0.91 for C and −1.40 for O. A line's dipole needn't follow from the mean Born charges, since their principal values run from 1.10 to 1.70 for Rb, from −0.89 to 3.28 for C and from −3.06 to −0.41 for O."]}, "run_times": {"this_property": ["r²SCAN DFPT Γ-point phonons, permittivity and Born charges with their ground state (14 atoms, 112 k-points, further k-points of its own for the field's response): 28 s on 16 vCPUs (AMD EPYC)."]}}